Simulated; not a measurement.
{"formula": "RbCoFe2Br8", "space_group": "P1", "property": "magnetic ground state among collinear orders", "method": {"name": "r²SCAN+U+rVV10 (U = 2.3 eV on Co and 2.5 eV on Fe)", "program": "dft", "known_error": "On oxides and halides with a U in our tests, it told rightly whether a magnet has a net moment or is an antiferromagnet in 158 of 184, missed measured ordered moments by 0.3 μB on average, and gave an order to 10 of 11 that really have none. Its competing phases and elements may have used any of our builds. Put on one zero, their energies agreed within 0.13 meV per atom in nine of ten, but about one magnetic run in fifty ended in another state."}, "notes": ["The moments are spins alone, and a site's is that within a sphere whose radius is about 0.4 of its atom's shortest bond.", "A label such as Fe2 counts that element's sites, in the structure's order.", "In our tests on five chlorides and bromides, the gap in r²SCAN with a U was up to 1.5 eV too narrow.", "With a U, an order of the d orbitals can distort a crystal far more than it really does."], "caution": "Some of these results are doubtful; see the notes after them.", "values": {"magnetic_order": "ferrimagnetic", "kind_of_order_is_decided_in_this_method": false, "net_moment_μB_per_formula_unit": 6.0, "magnetisation_T": 0.19, "site_moments_μB": {"Co": -2.62, "Fe2": 3.52, "Fe1": 3.86, "Br2": 0.12, "Br5": 0.04, "Br4": 0.15, "Br8": 0.1, "Br3": 0.1}, "list_of_orders": [{"order": "the ground state's order (spins opposed in all of the Co–Fe2 pairs at 4.09 Å, all of the Co–Fe1 pairs at 4.41 Å, all at 4.46 Å and none of the Fe1–Fe2 pairs at 5.74 Å)", "energy_meV_per_magnetic_atom": -40}, {"order": "spins opposed in all of the Co–Fe2 pairs at 4.09 Å, all of the Co–Fe1 pairs at 4.41 Å, all at 4.46 Å and all of the Fe1–Fe2 pairs at 5.74 Å", "energy_meV_per_magnetic_atom": -40}, {"order": "spins opposed in all of the Co–Fe2 pairs at 4.09 Å, all of the Co–Fe1 pairs at 4.41 Å, half at 4.46 Å and none of the Fe1–Fe2 pairs at 5.74 Å", "energy_meV_per_magnetic_atom": -32}, {"order": "parallel spins", "energy_meV_per_magnetic_atom": 0}]}, "structure": {"cell": {"a": 6.454, "b": 6.498, "c": 9.558, "alpha": 82.96, "beta": 82.58, "gamma": 69.48}, "sites": [["Rb", "1a", 0, 0, 0], ["Co", "1a", 0.9943, 0.0002, 0.5169], ["Fe", "1a", 0.3975, 0.3963, 0.3025], ["Fe", "1a", 0.6288, 0.6297, 0.7196], ["Br", "1a", 0.2181, 0.7276, 0.7048], ["Br", "1a", 0.2436, 0.2459, 0.5094], ["Br", "1a", 0.2807, 0.7872, 0.3044], ["Br", "1a", 0.3242, 0.3133, 0.088], ["Br", "1a", 0.685, 0.6772, 0.9548], ["Br", "1a", 0.727, 0.2199, 0.7074], ["Br", "1a", 0.7669, 0.7676, 0.4904], ["Br", "1a", 0.7912, 0.2823, 0.3057]], "relaxed_in": "r²SCAN+U+rVV10 (U = 2.3 eV on Co and 2.5 eV on Fe)", "starting_structure": "a calculated one from the Alexandria database"}, "ground_state": {"method": "r²SCAN+U+rVV10", "program": "dft", "energy_above_hull_meV_per_atom": 79}, "notes_on_the_results": {"notes": ["By their coarse meshes of k-points, the list's energies can be several meV off.", "The crystal's structure is within 0.1 Å of space group Cm.", "The crystal's relaxation began in space group C2/m with 12 atoms in the primitive cell, and didn't keep that symmetry.", "The magnetic order is undecided, since the lowest states are too close to rank with confidence. One of them has opposed spins and no net moment, and the values are for another. Spins are opposed in all of the Co–Fe2 pairs at 4.10 Å and in all of the Co–Fe1 pairs at 4.41 Å.", "No state is clearly lower than this one, of those found from 33 collinear starts. The list's distances and energies, per Co or Fe atom, are from rougher runs with fewer k-points, on the structure relaxed from parallel spins. With the two compared states relaxed and with the full k-points, this state lies 41 meV per Co or Fe atom below parallel spins. The list leaves out further states, from −32 up.", "The electrons with a U may settle in several states, and this is the lowest that a search found in this cell. The orbitals with a U have less symmetry than the starting structure, and the atoms were free to follow."]}}